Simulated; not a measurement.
{"formula": "KMnFe2Br8", "space_group": "P1", "property": "band gap", "method": {"name": "HSE06, without phonons or spin–orbit coupling", "program": "dft", "known_error": "In our tests on 44 magnetic insulators of 3d metals, HSE06 missed the measured gap, mostly an edge of absorption, by 0.7 eV on average, and was usually too wide."}, "notes": ["Coordinates of k are in the reciprocal axes of the conventional cell.", "The remaining notes are on the crystal's structure and ground state.", "r²SCAN+U+rVV10 can choose the wrong magnetic order, or give one to a crystal that really has none.", "With a U, an order of the d orbitals can distort a crystal far more than it really does."], "caution": "The crystal's structure or ground state is in some doubt; see the notes after the results.", "values": {"band_gap_eV": 1.48, "gap_type": "direct", "valence_top_at": "zone-boundary point k = (0, 0.5, 0.5)", "conduction_bottom_at": "zone-boundary point k = (0, 0.5, 0.5)", "least_direct_gap_eV": 1.48, "sizes_of_the_largest_moments_within_atomic_spheres_μB": {"Mn": 4.47, "Fe": 3.9, "Br": 0.16}}, "structure": {"cell": {"a": 6.505, "b": 6.53, "c": 9.369, "alpha": 84.19, "beta": 84.79, "gamma": 70.69}, "sites": [["K", "1a", 0, 0, 0], ["Mn", "1a", 0.0392, 0.9655, 0.4781], ["Fe", "1a", 0.4007, 0.328, 0.272], ["Fe", "1a", 0.6421, 0.5665, 0.7108], ["Br", "1a", 0.2539, 0.6953, 0.7103], ["Br", "1a", 0.275, 0.2051, 0.5088], ["Br", "1a", 0.2872, 0.7352, 0.2768], ["Br", "1a", 0.3719, 0.2361, 0.0354], ["Br", "1a", 0.7481, 0.6292, 0.9281], ["Br", "1a", 0.7536, 0.1816, 0.6985], ["Br", "1a", 0.7801, 0.715, 0.4984], ["Br", "1a", 0.8063, 0.2458, 0.288]], "relaxed_in": "r²SCAN+U+rVV10 (U = 1.7 eV on Mn and 2.5 eV on Fe)", "starting_structure": "a calculated one from the Alexandria database"}, "ground_state": {"method": "r²SCAN+U+rVV10", "program": "dft", "energy_above_hull_meV_per_atom": 69, "band_gap_eV": 0.92, "magnetic_order": "ferrimagnetic", "kind_of_order_is_decided_in_this_method": false}, "notes_on_the_results": {"notes": ["Both edges belong to the minority spin.", "The conduction bands are as low at a point near k = (0.25, 0.58, 0.25), to within 0.01 eV.", "The remaining notes are on the crystal's structure and ground state.", "The crystal's relaxation began in space group C2/m with 12 atoms in the primitive cell, and didn't keep that symmetry.", "The magnetic order is undecided, since the lowest states are too close to rank with confidence."]}, "run_times": {"this_property": ["HSE06 single point with band energies (12 atoms, 24 k-points, bands at 5 k-points, spin-polarised): 1.9 min on 16 vCPUs (Intel Xeon)."]}}